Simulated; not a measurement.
{"formula": "Tl2NpBr2Cl4", "space_group": "C2/m", "property": "electric field gradients and quadrupole couplings", "method": {"name": "r²SCAN+U (U = 1 eV on Np)", "program": "dft", "known_error": "In our tests on 74 crystals, none a known magnet or with a U, 83 quadrupole couplings lay typically 10% from the measured ones, but small ones can be far off, and in four salts with nearly degenerate d orbitals Fe's Mössbauer splittings were mostly 1.6 to 3 times too large."}, "notes": ["The gradients are for atoms at rest. Vzz is the tensor's principal value of largest size. A coupling is the size of eQVzz/h, for the isotope's tabulated quadrupole moment Q (Stone, IAEA, INDC(NDS)-0833, 2021).", "Spin–orbit coupling is left out, which can move the gradients at and beside Tl and Np. In our tests it moved some heavy elements' by next to nothing, and Bi's in Bi₂Se₃ by over half.", "We haven't compared a gradient at Tl with measurement, so the known error doesn't cover it.", "The gradients are those of the magnetic state, whose order, uneven filling of the orbitals or slight distortion can give a site a gradient or an asymmetry that the structure's symmetry forbids. Where it makes a site's atoms differ, the largest is given. An NQR line leaves out the hyperfine field of that order, which would split it.", "The remaining notes are on the crystal's structure and ground state.", "The ground state's moments on neptunium are the spins alone, without the orbital moments that spin–orbit coupling brings. The real moments on neptunium, and their order, may be quite different, or they may vanish.", "r²SCAN+U can choose the wrong magnetic order, or give one to a crystal that really has none."], "caution": "Some of these results are doubtful; see the notes after them.", "values": {"sites": {"Tl": {"Vzz_1e21_V_per_m2": -3.68, "asymmetry": 0.84}, "Np": {"Vzz_1e21_V_per_m2": null}, "Br": {"Vzz_1e21_V_per_m2": 7.12, "asymmetry": 0.08, "isotope": "79Br", "quadrupole_coupling_size_MHz": 53.2, "highest_NQR_line_MHz": 26.6}, "Cl": {"Vzz_1e21_V_per_m2": 2.75, "asymmetry": 0.33, "Vzz_axis": "towards a neighbouring Np", "isotope": "35Cl", "quadrupole_coupling_size_MHz": 5.44, "highest_NQR_line_MHz": 2.77}}}, "structure": {"cell": {"a": 13.158, "b": 7.262, "c": 7.632, "beta": 125.65}, "sites": [["Tl", "4i", 0.2411, 0, 0.7691], ["Np", "2a", 0, 0, 0], ["Br", "4i", 0.252, 0, 0.3397], ["Cl", "8j", 0.0468, 0.2498, 0.8101]], "relaxed_in": "r²SCAN+U (U = 1 eV on Np)", "starting_structure": "a calculated one from the Alexandria database"}, "ground_state": {"method": "r²SCAN+U", "program": "dft", "energy_above_hull_meV_per_atom": 8, "magnetic_order": "ferromagnetic", "kind_of_order_is_decided_in_this_method": false}, "notes_on_the_results": {"notes": ["In 10²¹ V/m², Vzz comes out as +12.6 (asymmetry 0.82) at Np. That isn't given as a value, since the f shell may be partly filled, and this calculation can't be relied on for which of its orbitals are filled.", "By Löwdin's projections, Cl's p orbital along the axis of Vzz holds 1.73 electrons, and the two across it 1.81 each on average. These counts move charge from anions to cations, so they compare only between sites with like neighbours, and to about 0.03 electron. In our tests an imbalance of under 0.2 electron followed the gradient poorly.", "Where the asymmetry is near 1, Vzz's sign and axis say little.", "The remaining notes are on the crystal's structure and ground state.", "The magnetic order is undecided, since the lowest states are too close to rank with confidence. The spins lie 7.3 Å or more apart and hardly couple, so they would be paramagnetic at all but the lowest temperatures.", "The gap depends on the order: in r²SCAN+U and on the same k-points, another state, with opposed spins and no net moment, has a gap that is 0.12 eV wider.", "The electrons with a U may settle in several states, and this is the lowest that a search found in this cell."]}, "run_times": {"this_property": ["r²SCAN+U single point with electric field gradients (9 atoms, 128 k-points, spin-polarised): 17 s on 16 vCPUs (Intel Xeon).", "r²SCAN+U single point (9 atoms, 128 k-points, spin-polarised): 39 s on 16 vCPUs (Intel Xeon).", "Together these used 15 vCPU-minutes."]}}